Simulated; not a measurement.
{"formula": "Ca3NiMnO6", "space_group": "R-3c", "property": "a calculation that gave no result", "of": {"calculation": "magnetocrystalline anisotropy", "settings": {"functional": "r2SCAN", "self-consistent": false}}, "method": {"name": "magnetocrystalline anisotropy, for the crystal as relaxed in r²SCAN+U (U = 2.4 eV on Ni and 1.7 eV on Mn)", "program": "dft"}, "notes": ["The remaining notes are on the crystal's structure and ground state.", "In our tests on oxides, the gap in r²SCAN with a U missed measured ones by 0.5 eV on average, and was about as often too wide as too narrow.", "r²SCAN+U can choose the wrong magnetic order, or give one to a crystal that really has none."], "caution": "The crystal's structure or ground state is in some doubt; see the notes after the results.", "structure": {"cell": {"a": 9.104, "c": 10.543}, "sites": [["Ca", "18e", 0.3619, 0, 0.25], ["Ni", "6a", 0, 0, 0.25], ["Mn", "6b", 0, 0, 0], ["O", "36f", 0.0302, 0.1799, 0.3916]], "relaxed_in": "r²SCAN+U (U = 2.4 eV on Ni and 1.7 eV on Mn)", "starting_structure": "a calculated one from the Materials Project"}, "ground_state": {"method": "r²SCAN+U", "program": "dft", "energy_above_hull_meV_per_atom": 2, "magnetic_order": "ferrimagnetic", "kind_of_order_is_decided_in_this_method": false}, "notes_on_the_results": {"notes": ["The anisotropy is not settled, since the spins' response to spin–orbit coupling comes out unstable. An unstable response may be the method's fault, or the calculated collinear order may be no minimum.", "The remaining notes are on the crystal's structure and ground state.", "The magnetic order is undecided, since the lowest states are too close to rank with confidence.", "The gap depends on the order: in r²SCAN+U and on the same k-points, another state, with opposed spins and no net moment, has a gap that is 0.09 eV wider."]}, "run_times": {"this_calculation": ["r²SCAN single point with force-theorem magnetic anisotropy, stopped by an error, 3 runs (22 atoms, 54 k-points, spin-polarised): 16 to 47 s each on 16 vCPUs, summing to 90 s."]}}